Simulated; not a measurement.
{"formula": "Na3YCl6", "space_group": "P2_1/c", "property": "electronic permittivity and Born charges", "method": {"name": "HSE06 perturbation theory, with the ions held, on the structure from r²SCAN+rVV10", "program": "dft", "known_error": "In our tests of HSE06 on 19 crystals without moments, the electronic permittivity was typically 2% from the measured one, and at worst 35% too low."}, "notes": ["The indices and the reflectance, at normal incidence, hold well below the gap and above the vibrations, and the polarisability is by Clausius and Mossotti's relation. A single permittivity is a mean over directions, and the single index and the reflectance follow from the mean electronic permittivity. The principal indices are listed lowest first, and the birefringence is their spread.", "Tensors have x along a and y in the plane of a and b, and a Born tensor is that of the atom at its site's listed position, with a row for each direction of the field. An element's sites are numbered in the structure's order.", "The structure's stability wasn't tested in HSE06.", "The remaining notes are on the crystal's structure and ground state.", "The gap of a halide in r²SCAN+rVV10 is typically 25 to 35% too narrow, by our tests."], "caution": "Some of these results are doubtful; see the notes after them.", "values": {"electronic_permittivity": 2.64, "refractive_index": 1.63, "principal_refractive_indices": [1.623, 1.623, 1.631], "birefringence": 0.008, "reflectance_below_the_gap": 0.057, "electronic_polarisability_Å3_per_formula_unit": 20.5, "electronic_permittivity_tensor": [[2.64, 0, 0.01], [0, 2.64, 0], [0.01, 0, 2.65]], "born_charges_e": [{"site": "Na1", "mean": 1.18, "tensor": [[1.15, 0.08, -0.1], [-0.07, 1.21, 0.02], [0.09, 0.06, 1.17]]}, {"site": "Na2", "mean": 1.17, "tensor": [[1.16, 0.01, 0.05], [0.04, 1.2, 0.02], [-0.01, 0.09, 1.15]]}, {"site": "Y", "mean": 3.42, "tensor": [[3.45, 0.09, 0.1], [0, 3.41, -0.06], [0.05, 0.04, 3.4]]}, {"site": "Cl1", "mean": -1.15, "tensor": [[-1.42, 0.36, -0.15], [0.38, -1.13, 0.11], [-0.15, 0.07, -0.9]]}, {"site": "Cl2", "mean": -1.17, "tensor": [[-1.05, -0.36, -0.15], [-0.36, -1.55, -0.28], [-0.15, -0.28, -0.93]]}, {"site": "Cl3", "mean": -1.15, "tensor": [[-0.99, 0.04, 0.24], [0.06, -0.84, 0.17], [0.25, 0.14, -1.61]]}]}, "structure": {"cell": {"a": 6.705, "b": 7.228, "c": 11.946, "beta": 122.89}, "sites": [["Na", "2a", 0, 0, 0], ["Na", "4e", 0.2081, 0.0877, 0.7419], ["Y", "2d", 0.5, 0, 0.5], ["Cl", "4e", 0.1112, 0.1802, 0.4311], ["Cl", "4e", 0.2514, 0.6915, 0.4204], ["Cl", "4e", 0.4051, 0.063, 0.2575]], "relaxed_in": "r²SCAN+rVV10", "starting_structure": "a measured one from the Crystallography Open Database"}, "ground_state": {"method": "r²SCAN+rVV10", "program": "dft", "energy_above_hull_meV_per_atom": 5, "magnetic_order": "none"}, "notes_on_the_results": {"notes": ["Those differ slightly, which adds to the error of any difference between the runs, and can by itself fail a check.", "The field's k-mesh was a little too coarse. So HSE06's response is corrected by two thirds of the change that r²SCAN shows from that mesh to a converged one, since HSE06's electronic permittivity changed by about that share in our tests. Uncorrected, the mean electronic permittivity is 2.63."]}, "run_times": {"this_property": ["HSE06 single point (20 atoms, 6 k-points): 24 s on 16 vCPUs (Intel Xeon).", "HSE06 DFPT permittivity and Born charges with their ground state (20 atoms, 6 k-points): 8.6 min on 16 vCPUs (Intel Xeon).", "r²SCAN DFPT permittivity and Born charges with their ground state (20 atoms, 6 k-points): 40 s on 16 vCPUs (Intel Xeon).", "r²SCAN DFPT permittivity and Born charges with their ground state (20 atoms, 24 k-points, further k-points of its own for the field's response): 14 s on 16 vCPUs (AMD EPYC).", "Together these used 2.6 vCPU-hours."]}}